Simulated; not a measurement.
{"material": "amorphous Fe₅₇Si₂₀P₁₈B₅", "nominal_atomic_percent": {"B": 5.0, "Fe": 57.0, "P": 18.0, "Si": 20.0}, "how_its_cells_were_made": "The learned potential PET-OMat-S 1.0 cooled 4 melts of about 100 atoms (starting temperature 2200 to 2500 K) at 60 to 69 K/ps, with its pressure corrected to DFT's, to 45% of their starting temperature, and then to 300 K in a few ps. VASP, in r²SCAN at one k-point, with collinear spin from a ferromagnetic start, then relaxed each glass's atoms and volume at 0 K. So fast a quench leaves more disorder than a real glass has, and the composition may really crystallise or unmix.", "cell": "Number 3 of 4. One cell's values scatter about the glass's.", "atoms_in_the_cell": {"B": 5, "Fe": 55, "P": 17, "Si": 19}, "structure": {"method": "A learned potential's quench, relaxed in r²SCAN by VASP.", "cubic_cell_side_angstrom": 10.311, "positions_angstrom": {"B": [[4.22, 3.7, 10.09], [8.57, 2.14, 5.18], [0.12, 0.39, 0.62], [3.18, 0.89, 9.67], [3.07, 0.68, 7.89]], "Fe": [[8.98, 9.16, 1.24], [7.44, 1.9, 3.46], [5.19, 4.06, 1.88], [6.68, 9.95, 2.13], [4.39, 2.14, 8.64], [3.42, 4.49, 8.26], [10.13, 2.37, 0.1], [8.01, 8.68, 8.15], [7.35, 5.24, 1.53], [9.16, 0.56, 6.66], [8.29, 4.07, 4.35], [10.05, 1.37, 4.05], [2.25, 2.26, 7.09], [2.25, 0.78, 3.57], [7.65, 8.39, 3.87], [2.96, 3.56, 2.91], [4.15, 8.22, 6.83], [6.87, 0.92, 8.39], [6.17, 2.95, 10.29], [10.2, 5.54, 4.86], [0.09, 7.54, 2.99], [2.37, 8.46, 2.82], [4.57, 3.47, 6.18], [6.27, 6.0, 3.59], [7.48, 7.21, 10.14], [4.44, 0.8, 6.02], [6.66, 9.42, 6.37], [9.16, 0.3, 9.18], [0.65, 6.26, 7.03], [8.17, 2.95, 6.93], [2.81, 9.07, 8.99], [1.26, 0.59, 8.97], [10.31, 8.65, 7.6], [2.31, 10.19, 0.91], [8.02, 1.38, 0.87], [3.01, 5.11, 0.64], [2.19, 4.66, 5.52], [2.12, 2.92, 9.73], [0.06, 3.16, 5.81], [3.59, 6.85, 4.58], [4.91, 2.05, 3.85], [8.01, 6.92, 5.96], [9.67, 4.43, 8.63], [5.1, 6.57, 0.99], [5.51, 5.25, 9.33], [4.99, 8.08, 2.98], [0.82, 9.29, 5.09], [9.71, 5.07, 2.36], [4.25, 0.01, 2.57], [3.65, 2.11, 1.1], [5.24, 8.18, 9.37], [6.42, 5.05, 6.27], [1.19, 6.61, 9.56], [1.82, 5.62, 3.13], [5.14, 0.23, 0.05]], "P": [[5.8, 1.66, 1.78], [1.43, 7.1, 4.82], [4.02, 8.68, 0.97], [1.99, 8.3, 6.8], [4.04, 5.75, 2.79], [1.66, 6.94, 1.37], [1.36, 4.22, 7.65], [8.49, 3.33, 1.98], [7.19, 9.56, 10.15], [1.16, 1.01, 5.7], [8.55, 10.29, 3.13], [8.95, 8.92, 5.65], [6.89, 7.68, 1.89], [8.53, 6.38, 3.67], [7.72, 5.01, 9.67], [8.85, 4.99, 6.62], [6.05, 3.9, 4.26]], "Si": [[0.56, 4.61, 0.43], [10.3, 2.23, 8.03], [9.56, 6.87, 0.89], [0.65, 3.6, 3.61], [6.17, 3.36, 7.88], [6.73, 1.46, 5.89], [3.45, 9.23, 4.78], [4.91, 10.05, 8.03], [5.75, 7.56, 5.26], [8.22, 2.69, 9.21], [2.9, 2.47, 4.96], [6.31, 7.03, 7.67], [0.51, 9.82, 2.59], [1.33, 1.94, 1.74], [5.91, 10.08, 4.27], [9.3, 6.76, 8.7], [3.52, 6.72, 8.85], [0.47, 8.85, 9.9], [4.18, 5.86, 6.54]]}}, "density": {"method": "The volume that VASP's r²SCAN gave after the learned potential's quench.", "known_error": "Against 31 measured amorphous metals it was 3% high on average, and its root-mean-square error in a change was 9%.", "g_per_cm3": 6.34}}